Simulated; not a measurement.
{"formula": "ScZrMo2C3", "space_group": "Cm", "property": "optical response and colour of a metal", "method": {"name": "r²SCAN", "program": "dft", "known_error": "In our tests on 21 metals, its reflectance near 633 nm missed the measured one by 4 percentage points in the median, but by 19 to 28 in copper, TiN and AuAl₂, and in an earlier test by 38 in VN."}, "notes": ["The spectrum is that of independent particles, without local fields or spin–orbit coupling. The free electrons' damping isn't calculated, but taken as 0.1 eV. The transitions between bands are smeared by 0.1 eV, and their lifetimes, which would smooth peaks and dips, are left out.", "A reflectance is a flat surface's at normal incidence, and the colour is that of its mirror reflection in daylight. They and ε are means over polarisations. The film is free-standing and has that mean ε, and the sunlight is AM1.5G. The sphere is far smaller than the wavelength, and a value for a range is a mean over photon energy.", "The lowest plasmon is taken as the first energy at which ε₁ rises through zero with an ε₂ under 2, or under 5 if that zero is sharp. The strongest peak of energy loss can lie far higher. Over 8 eV ε₁ often grazes zero, so the plasmon can be many eV wide, and another zero could have counted. Its energy hasn't been tested against measurement."], "values": {"unscreened_plasma_energy_of_free_electrons_eV": 3.48, "least_unscreened_plasma_energy_over_polarisations_eV": 3.28, "polarisation_of_plasmon_and_onset": "in the direction in which the crystal conducts best", "lowest_plasmon_eV": 21.74, "interband_onset_eV": null, "reflectance_percent": {"450 nm": 46, "550 nm": 49, "633 nm": 51, "650 nm": 51}, "permittivity_at_633_nm": {"ε1": 5.1, "ε2": 21}, "interband_ε2": {"0.5 eV": 38, "0.75 eV": 41, "1 eV": 26, "1.25 eV": 22, "1.5 eV": 22, "2 eV": 21, "3 eV": 13, "5 eV": 9.8}, "colour_CIELAB": {"L*": 76, "a*": -1, "b*": 4, "C*": 4}, "sunlight_absorbed_by_an_opaque_piece_percent": 48, "daylight_through_a_10_nm_film_percent": 24, "width_of_hyperbolic_range_eV": 0.0, "absorption_of_a_small_sphere_in_water_um2_per_um3": {"400 to 700 nm": 14, "700 to 1350 nm": 5.6}, "mean_interband_ε2_from_800_to_2500_nm": 29}, "structure": {"cell": {"a": 11.203, "b": 3.243, "c": 5.451, "beta": 112.07}, "sites": [["Sc", "2a", 0, 0, 0], ["Zr", "2a", 0.2425, 0, 0.6182], ["Mo", "2a", 0.4752, 0, 0.4498], ["Mo", "2a", 0.7621, 0, 0.155], ["C", "2a", 0.3528, 0, 0.0514], ["C", "2a", 0.6201, 0, 0.3054], ["C", "2a", 0.8873, 0, 0.5618]], "relaxed_in": "r²SCAN", "starting_structure": "a calculated one from the Open Quantum Materials Database"}, "ground_state": {"method": "r²SCAN", "program": "dft", "energy_above_hull_meV_per_atom": 67, "magnetic_order": "none"}, "notes_on_the_results": {"notes": ["The free electrons' plasma energy is 3.48 eV (3.8 at 6° from c, 3.3 along b and 3.3 nearly perpendicular to the bc plane). The plasmon is given for light polarised in the direction in which the crystal conducts best. That polarisation's ε₁ first rises through zero at 1.25 eV, but with an ε₂ of 20 that is too damped to count as a plasmon. The lowest zero that is sharp, or has little loss, is the plasmon at 21.74 eV.", "Up to 8 eV, the mean ε₂ of the transitions between bands has a local peak of 12 at 5.5 eV. For light polarised in the direction in which the crystal conducts best, the ε₂ of the transitions between bands is already over 1 at 0.3 eV, the lowest energy that is looked at, so no onset is given. A clear window, in which it stays under 1 just above the plasmon, is looked for only where the plasmon lies under 5 eV.", "At 633 nm, depending on the polarisation, the reflectance runs from 48 to 57%, a contrast of 9 points.", "The absorption of a small sphere of it in water has no strong, clear peak between 0.5 and 5 eV, but rises to 37 μm² per μm³ by 5 eV. The sphere's plasmon needs ε₁ near −3.5 and a small ε₂.", "From 2.13 eV to 2.94 eV, ε₁ is negative for one polarisation and positive for another, and that is the widest of several such stretches. But to count as hyperbolic it has to be larger in size than ε₂ in both, and no such range is 0.05 eV wide. Within that stretch it comes nearest at 2.51 eV, where ε is −5.1 + 17i at 41° from a and 5.0 + 17i along b."]}, "run_times": {"this_property": ["r²SCAN single point with independent-particle optics (7 atoms, 648 k-points, 324-point k-mesh for the optics, 83 bands, k·p interpolation between the k-points): 96 s on 4 vCPUs (AMD EPYC)."]}}